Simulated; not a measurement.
{"formula": "TaVRh2", "space_group": "P4/mmm", "property": "plasma frequency and Fermi velocity", "method": {"name": "r²SCAN", "program": "The DFT code and BoltzTraP2 26.3.1", "known_error": "In our tests on 28 metals, its plasma frequencies missed the measured ones by 13% in the median and were mostly too high, most of all in the magnets Fe and FeSn, at 1.7 and 2.6 times the measured."}, "notes": ["BoltzTraP2 interpolated the bands from 283 irreducible k-points. The sums over the Fermi surface are at 300 K, without spin–orbit coupling, averaged over magnetic domains. The plasma frequency is Drude's, unscreened. All electrons are taken to have one mean free path λ, which isn't calculated. Correlations that make electrons heavier are left out.", "These are the figures of the magnetic order that is given, and can change much with that order.", "The remaining notes are on the crystal's structure and ground state.", "r²SCAN can give a metal moments that are too large, or that the real one lacks, and can choose the wrong order."], "caution": "The crystal's structure or ground state is in some doubt; see the notes after the results.", "values": {"plasma_frequency_eV": 4.72, "rms_fermi_velocity_1e5_m_per_s": 4.31, "resistivity_times_mean_free_path_1e-16_ohm_m2": 10.3, "lowest_plasma_frequency_eV": 4.09, "highest_plasma_frequency_eV": 5.0, "resistivity_times_mean_free_path_along_best_axis_1e-16_ohm_m2": 9.32, "resistivity_times_mean_free_path_along_worst_axis_1e-16_ohm_m2": 12.9}, "structure": {"cell": {"a": 3.985, "c": 3.711}, "sites": [["Ta", "1a", 0, 0, 0], ["V", "1c", 0.5, 0.5, 0], ["Rh", "2e", 0, 0.5, 0.5]], "relaxed_in": "r²SCAN", "starting_structure": "a calculated one from the Alexandria database"}, "ground_state": {"method": "r²SCAN", "program": "dft", "energy_above_hull_meV_per_atom": 32, "magnetic_order": "antiferromagnetic"}, "notes_on_the_results": {"notes": ["The plasma frequency is 5.00 eV in the ab plane and 4.09 along c, with a root mean square of 4.72. On their own k-mesh, these sums have 0.68 states per eV and atom at the Fermi level.", "The resistivity times λ is 9.32 × 10⁻¹⁶ Ω m² in the ab plane and 12.9 along c, with a harmonic mean of 10.3.", "The remaining notes are on the crystal's structure and ground state.", "In its magnetic order, a distortion strains the crystal by up to 0.8%, which is averaged out in the structure that is given."]}, "run_times": {"this_property": ["r²SCAN single point with band energies, 3 runs (8 atoms, 800 k-points, spin-polarised): from 14 s (bands at 124 k-points) to 49 s (bands at 283 k-points) on 16 vCPUs (AMD EPYC), summing to 88 s.", "BoltzTraP2, band interpolation and Boltzmann transport, 2 runs (8 atoms, 16 bands): 8 s (124 irreducible k-points) and 12 s (283 irreducible k-points) on 4 vCPUs (AMD EPYC).", "Together these used 25 vCPU-minutes."]}}